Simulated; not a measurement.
{"formula": "Sc3HfGeSi7", "space_group": "Pmm2", "property": "Bader charges", "method": {"name": "r²SCAN, with Bader's analysis of the density", "program": "our DFT code", "known_error": "In our tests on over 100 crystals, our DFT code's and VASP's mean charges of an element differed by 0.01 e in the median, and by about 0.3 e at most, in perchlorates, where our DFT code's match a calculation with all the electrons."}, "notes": ["Sites are numbered by element in the order of the structure's list, and are given only where an element's atoms differ by 0.05 e or more.", "A Bader charge is not an oxidation state: in a salt it's usually smaller, and in an alloy it also counts how the atoms share the space.", "Our own script averages the atoms' charges, and gives any maximum of the density on a bond between two like atoms of a non-metal or metalloid to those atoms.", "Electrons between the atoms, as in an electride, count as an atom's unless the density has a maximum there.", "The values leave out spin–orbit coupling."], "values": {"mean_charges_e": {"Sc": 1.48, "Hf": 1.48, "Ge": -1.05, "Si": -0.69}, "charges_of_unlike_sites_e": {"Si1": -0.93, "Si2": -0.56, "Si3": -0.59, "Si4": -0.75, "Si5": -0.58, "Si6": -0.88, "Si7": -0.57}, "mean_basin_volumes_Å3": {"Sc": 10.6, "Hf": 13.7, "Ge": 21.6, "Si": 19.2}}, "structure": {"cell": {"a": 3.668, "b": 3.727, "c": 14.749}, "sites": [["Sc", "1a", 0, 0, 0], ["Sc", "1b", 0, 0.5, 0.4938], ["Sc", "1c", 0.5, 0, 0.7859], ["Hf", "1d", 0.5, 0.5, 0.2902], ["Ge", "1d", 0.5, 0.5, 0.943], ["Si", "1a", 0, 0, 0.3417], ["Si", "1a", 0, 0, 0.6395], ["Si", "1b", 0, 0.5, 0.1462], ["Si", "1b", 0, 0.5, 0.8364], ["Si", "1c", 0.5, 0, 0.1471], ["Si", "1c", 0.5, 0, 0.4454], ["Si", "1d", 0.5, 0.5, 0.6407]], "relaxed_in": "r²SCAN", "starting_structure": "a calculated one, made by putting other elements into a structure from the Materials Project or the Crystallography Open Database and relaxing it with the learned potential PET-OMat"}, "ground_state": {"method": "r²SCAN", "program": "our DFT code", "energy_above_hull_meV_per_atom": 52, "magnetic_order": "none"}, "run_times": {"this_property": ["Our DFT code, r²SCAN single point with Bader charges (12 atoms, 462 k-points): 16 s on 16 vCPUs (AMD EPYC)."]}}